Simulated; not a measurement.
{"formula": "Zr6ON", "space_group": "R-3", "property": "surface energy and work function", "of": {"face": "(0 0 0 1)", "terminations": ["O, with 3 Zr at 1.32 Å beneath it as cut", "3 Zr, with N at 1.30 Å beneath it as cut"]}, "method": {"name": "r²SCAN on a slab", "program": "dft", "known_error": "In our r²SCAN tests, work functions were 0.2 eV too low on average and up to 0.7 (37 faces of 16 crystals), and five elements' mean surface energies within 21% of measurement; compounds' are untested."}, "notes": ["The surface stress is rough: in our test on one face of a metal, it went from 0.8 to 1.9 N/m with the mesh and the thickness.", "The cut breaks 32.5 Zr–Zr (3.23 to 3.27 Å) and 10.8 Zr–O (2.28 Å) bonds per nm², for the two new faces together.", "The slab's two sides differ, so its energy and stress are their means, and any pair of numbers is in the order of the terminations.", "The slab is bare and stoichiometric. A learned potential (PET-OMat) chose its cut and starting positions, from which r²SCAN relaxed it, with its middle held. A reconstruction may have been missed, and no other thickness was tried."], "values": {"mean_surface_energy_J_per_m2": 1.86, "work_function_eV": [3.83, 4.26], "mean_tensile_surface_stress_averaged_over_directions_N_per_m": 1.0, "outer_atoms_move_out_from_slab_middle_A": [{"O": -0.35}, {"Zr": -0.04}]}, "structure": {"cell": {"a": 5.658, "c": 15.695}, "sites": [["Zr", "18f", 0.0033, 0.3473, 0.2495], ["O", "3a", 0, 0, 0], ["N", "3b", 0, 0, 0.5]], "relaxed_in": "r²SCAN", "starting_structure": "a calculated one from the Alexandria database", "slab": {"atoms": 24, "thickness_A": 15.7, "surface_cell": {"a": 5.66, "b": 5.66, "gamma": 120.0}}}, "ground_state": {"method": "r²SCAN", "program": "dft", "energy_above_hull_meV_per_atom": 0, "magnetic_order": "none"}, "notes_on_the_results": {"notes": ["Another cut of this face gives 1.85 J/m²."]}, "run_times": {"this_property": ["The learned potential PET-OMat, first guess at the structure, which DFT may not use (8 atoms): 10 s on 4 vCPUs (AMD EPYC).", "The learned potential PET-OMat, screening and relaxations of candidate slabs, 4 runs (at most 112 atoms): from 50 s (1 face) to 4.5 min (14 faces) on 16 vCPUs (AMD EPYC), summing to 7.2 min.", "r²SCAN relaxation in a fixed cell, 5 runs (cell with vacuum): from 26 s (24 atoms, 49 k-points, 4 steps) to 2.2 min (56 atoms, 21 k-points, 9 steps) on 16 vCPUs (AMD EPYC), summing to 6.8 min.", "r²SCAN single point, 10 runs: from 24 s (8 atoms, 1,260 k-points) to 1.7 min (48 atoms, 54 k-points, cell with vacuum) on 16 vCPUs (AMD EPYC), summing to 9.1 min.", "Together these used 6.2 vCPU-hours.", "These runs were for 5 cuts of its faces together."]}}